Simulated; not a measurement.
{"formula": "RbPdI2Br6", "space_group": "P1", "property": "refractive index and optical absorption", "method": {"name": "r²SCAN+rVV10 by independent particles, moved to HSE06's gap, without excitons, local fields, phonons or spin–orbit coupling", "program": "dft", "known_error": "We have no test on magnets, and in our tests on 54 other crystals with direct gaps over 1.2 eV, it missed the refractive index measured below the gap by 3% on average."}, "notes": ["Spin–orbit coupling, which is left out, may change the gap and this spectrum.", "The onsets share the error of HSE06's gap. In our one test on a magnet of a 4d or 5d metal HSE06's gap was about 2 eV wider than the measured one, and in 44 magnetic insulators of 3d metals it missed by 0.7 eV on average.", "The remaining notes are on the crystal's structure and ground state.", "Without a U, the gap in r²SCAN+rVV10 of a compound with moments on an open d shell can be several times too narrow.", "r²SCAN+rVV10 can choose the wrong magnetic order, or give one to a crystal that really has none."], "caution": "Some of these results are doubtful; see the notes after them.", "values": {"refractive_index_at_long_wavelengths": 2.65, "electronic_permittivity": 7.01, "refractive_index_at_589_nm": 2.26, "refractive_index_at_589_nm_by_polarisation": {"at 46° from c": 1.94, "at 9° from b": 2.21, "at 31° from a": 2.83}, "birefringence_at_long_wavelengths": 1.046, "birefringence_at_589_nm": 0.895, "abbe_number": null, "onset_of_direct_absorption_at_1_per_μm_eV": 1.27, "onset_above_band_gap_eV": 0.2, "onset_of_direct_absorption_at_10_per_μm_eV": 1.28, "direct_absorption_at_589_nm_per_μm": 19, "efficiency_of_an_ideal_solar_cell_0.5_μm_thick_by_direct_absorption_percent": 24.9}, "structure": {"cell": {"a": 7.144, "b": 8.412, "c": 8.588, "alpha": 91.64, "beta": 112.58, "gamma": 125.72}, "sites": [["Rb", "1a", 0, 0, 0], ["Pd", "1a", 0.0941, 0.6131, 0.6901], ["I", "1a", 0.7469, 0.8568, 0.3278], ["I", "1a", 0.7768, 0.4379, 0.0737], ["Br", "1a", 0.117, 0.9192, 0.6452], ["Br", "1a", 0.1241, 0.3463, 0.7667], ["Br", "1a", 0.4289, 0.7438, 0.5977], ["Br", "1a", 0.4362, 0.8688, 0.0327], ["Br", "1a", 0.7085, 0.3466, 0.3551], ["Br", "1a", 0.7153, 0.4766, 0.7464]], "relaxed_in": "r²SCAN+rVV10", "starting_structure": "a calculated one from the Alexandria database"}, "ground_state": {"method": "r²SCAN+rVV10", "program": "dft", "energy_above_hull_meV_per_atom": 103, "magnetic_order": "antiferromagnetic", "kind_of_order_is_decided_in_this_method": false}, "notes_on_the_results": {"notes": ["Every transition is moved up by 0.74 eV, which makes the least direct gap 1.27 eV, as in HSE06. The band gap in HSE06 is 1.07 eV, and without phonons nothing is absorbed between the two.", "The transition across r²SCAN+rVV10's least direct gap is weak: its Kane energy 2|p|²/m is 0.10 eV, as a mean over polarisations. The first transition at that point whose mean Kane energy is 1 eV or more lies 2.68 eV higher. But absorption is strong just above that gap, so the transition across the least direct gap doesn't describe the edge.", "Up to 8 eV, the mean ε₂, smoothed by 0.1 eV, has peaks of 6.2 at 2.0 eV, 5.7 at 2.5 eV and 7.1 at 4.1 eV.", "Light of 589 nm lies above the direct gap, so the index there is the real part of a complex one, which we haven't tested and which can change fast with the wavelength. The mean index doesn't rise from 656 nm to 486, where it is 3.17 and 2.46, so it has no Abbe number.", "Sunlight (AM1.5G) offers 44.9 mA/cm² above the band gap of 1.07 eV, of which a film 500 nm thick on a mirror, with no reflection at its front, absorbs 35.0 by direct transitions. With only the radiative loss of a perfect absorber with that gap, a film's efficiency would be 24.9%. That is as uncertain as the absorption near the edge.", "The shift exceeds the gap that it corrects, so the strength of the absorption near the edge is uncertain. Where that absorption is strong, the index is uncertain too, even at long wavelengths. In a magnet one shift for all transitions is crude, and those within an ion's own shell, which colour many such crystals, are missing. If p, d or f levels of I form a band edge, spin–orbit coupling mixes them, which can brighten a weak or forbidden transition, though not one that parity forbids.", "The remaining notes are on the crystal's structure and ground state.", "The crystal's relaxation moved far from the starting structure."]}, "run_times": {"this_property": ["HSE06 single point with band energies (20 atoms, 12 k-points, bands at 11 k-points, spin-polarised): 63 s on 32 vCPUs (AMD EPYC).", "r²SCAN+rVV10 single point with independent-particle optics (20 atoms, 72 k-points, 36-point k-mesh for the optics, 236 bands, k·p interpolation between the k-points, spin-polarised): 2.0 min on 16 vCPUs (AMD EPYC).", "r²SCAN+rVV10 single point with independent-particle optics (20 atoms, 72 k-points, 1 k-point for the optics, 44 empty bands, spin-polarised): 2.4 min on 16 vCPUs (AMD EPYC).", "Together these used 1.7 vCPU-hours."]}}